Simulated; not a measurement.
{"formula": "RbLu2CuSe3S", "space_group": "Cmcm", "property": "refractive index and optical absorption", "method": {"name": "r²SCAN by independent particles, moved to HSE06's gap, without excitons, local fields, phonons or spin–orbit coupling", "program": "dft", "known_error": "In our tests on 54 crystals with direct gaps over 1.2 eV, it missed the refractive index measured below the gap by 3% on average, while Abbe numbers were about a quarter too high, and absorption near the edge was often only half the measured."}, "notes": ["The onsets share the error of HSE06's gap. In our tests on 80 compounds of Cu or Ag, HSE06 missed the measured gap by 0.35 eV on average, and was usually too narrow.", "Coordinates of k are in the reciprocal axes of the conventional cell.", "The remaining notes are on the crystal's structure and ground state.", "r²SCAN puts Cu's and Ag's filled d levels too high, so such a compound's gap is typically 0.6 to 1.1 eV too narrow, and can close."], "caution": "Some of these results are doubtful; see the notes after them.", "values": {"refractive_index_at_long_wavelengths": 2.48, "electronic_permittivity": 6.15, "refractive_index_at_589_nm": 2.67, "refractive_index_at_589_nm_by_polarisation": {"along a": 2.72, "along b": 2.6, "along c": 2.69}, "birefringence_at_long_wavelengths": 0.091, "birefringence_at_589_nm": 0.125, "abbe_number": null, "onset_of_direct_absorption_at_1_per_μm_eV": 2.33, "onset_above_band_gap_eV": 0.33, "onset_of_direct_absorption_at_10_per_μm_eV": 3.51, "direct_absorption_at_589_nm_per_μm": 0.012, "efficiency_of_an_ideal_solar_cell_0.5_μm_thick_by_direct_absorption_percent": 11.4}, "structure": {"cell": {"a": 4.02, "b": 13.915, "c": 14.011}, "sites": [["Rb", "4c", 0, 0.1022, 0.25], ["Lu", "8f", 0, 0.3658, 0.0678], ["Cu", "4c", 0, 0.8391, 0.25], ["Se", "4a", 0, 0, 0], ["Se", "8f", 0, 0.2642, 0.6087], ["S", "4c", 0, 0.4224, 0.25]], "relaxed_in": "r²SCAN", "starting_structure": "a calculated one from the Open Quantum Materials Database"}, "ground_state": {"method": "r²SCAN", "program": "dft", "energy_above_hull_meV_per_atom": 2, "magnetic_order": "none"}, "notes_on_the_results": {"notes": ["Every transition is moved up by 0.62 eV, which makes the least direct gap 2.10 eV, as in HSE06. The band gap in HSE06 is 2.00 eV, and without phonons nothing is absorbed between the two.", "The transition across r²SCAN's least direct gap, at the zone-boundary point k = (0, 1, 0), is forbidden or nearly so: its Kane energy 2|p|²/m is under 0.01 eV. The first transition at that point whose mean Kane energy is 1 eV or more lies 1.57 eV higher.", "Some polarisation reaches 1 per μm at 2.26 eV, and at 3.35 eV all of them do, a spread of 1.10 eV. By axis, it is first reached at 2.31 eV along a, 2.26 eV along b and 3.35 eV along c. In between, the strongest absorption falls back to 1.4 per μm, at 3.10 eV.", "Up to 9 eV, the mean ε₂, smoothed by 0.1 eV, has peaks of 8.2 at 4.7 eV, 7.1 at 6.0 eV and 6.8 at 8.3 eV.", "Light of 589 nm lies above the direct gap, so the index there is the real part of a complex one, which we haven't tested and which can change fast with the wavelength. The mean index rises by 0.1374 from 656 to 486 nm, for an Abbe number of 12.2, which doesn't count, since the crystal absorbs at or near those wavelengths.", "Sunlight (AM1.5G) offers 14.6 mA/cm² above the band gap of 2.00 eV, of which a film 500 nm thick on a mirror, with no reflection at its front, absorbs 7.4 by direct transitions. With only the radiative loss of a perfect absorber with that gap, a film's efficiency would be 11.4%."]}, "run_times": {"this_property": ["HSE06 single point with band energies (16 atoms, 40 k-points, bands at 2 k-points): 40 s on 32 vCPUs (Intel Xeon).", "r²SCAN single point with independent-particle optics (16 atoms, 48 k-points, 24-point k-mesh for the optics, 224 bands, k·p interpolation between the k-points): 4.8 min on 4 vCPUs (Intel Xeon).", "r²SCAN single point with independent-particle optics (16 atoms, 48 k-points, 1 k-point for the optics, 44 empty bands): 86 s on 4 vCPUs (Intel Xeon).", "Together these used 46 vCPU-minutes."]}}